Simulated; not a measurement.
{"formula": "CsRbMn2Cl6", "space_group": "P6_3/mmc", "property": "relaxed structure and formation energy", "method": {"name": "r²SCAN+U+rVV10 (U = 1.7 eV on Mn)", "program": "dft", "known_error": "On oxides and halides with a U in our tests, it missed measured formation enthalpies by 0.03 eV per atom and volumes by 2% on average. Its competing phases and elements may have used any of our builds. Put on one zero, their energies agreed within 0.13 meV per atom in nine of ten, but about one magnetic run in fifty ended in another state."}, "notes": ["A learned potential took the relaxation's first steps, and DFT finished it. No distortion of lower symmetry was looked for, except any that an order of spins or orbitals brings, so the crystal may be unstable against one.", "The hull is built from a list of measured and predicted phases of these elements, in the same method. Most of those were relaxed by a learned potential and then loosely by DFT, which in a few left the potential's cell as it was.", "The energies of the metals with a U, and of O₂, F₂ and Cl₂, each have a shift that is fitted to measured formation enthalpies.", "A label such as Cs1 counts that element's sites, in the structure's order.", "The formation energy is relative to bcc Cs, bcc Rb, Mn's fitted energy and Cl₂'s fitted energy.", "Our list of phases has no other structure of this formula, so none was compared.", "In our tests on five chlorides and bromides, the gap in r²SCAN with a U was up to 1.5 eV too narrow.", "r²SCAN+U+rVV10 can choose the wrong magnetic order, or give one to a crystal that really has none."], "values": {"formation_energy_eV_per_atom": -1.957, "energy_above_hull_meV_per_atom": 0, "band_gap_eV": 4.67, "gap_is_direct": true, "least_direct_gap_eV": 4.67, "density_g_per_cm3": 3.36, "volume_Å3_per_atom": 26.7, "magnetic_order": "antiferromagnetic", "kind_of_order_is_decided_in_this_method": true, "net_moment_μB_per_formula_unit": 0.0, "dimensions_of_bonding": 3, "is_polar": false, "nearest_neighbours_Å": {"Mn–Cl": 2.5, "Rb–Cl": 3.54, "Cs–Cl": 3.59}, "neighbours": {"Cs1 and Cs2": "12 Cl at 3.59 to 3.69 Å", "Rb1 and Rb2": "12 Cl at 3.54 to 3.67 Å", "Mn1 and Mn2": "6 Cl at 2.50 to 2.55 Å [MnCl₆ octahedron, angles 85 to 92°]", "Cl1": "2 Mn at 2.55 Å (76° apart) and 4 Rb (2 at 3.57 and 2 at 3.67 Å)", "Cl2": "2 Mn at 2.54 Å (77° apart), 2 Rb at 3.61 Å and 2 Cs at 3.69 Å", "Cl3": "2 Mn at 2.50 Å (179° apart), 3 Rb (1 at 3.54 and 2 at 3.63 Å) and 1 Cs at 3.64 Å", "Cl4": "2 Mn at 2.54 Å (77° apart), 1 Rb at 3.55 Å and 3 Cs (1 at 3.63 and 2 at 3.69 Å)", "Cl5": "2 Mn at 2.52 Å (179° apart), 3 Cs (2 at 3.59 and 1 at 3.67 Å) and 1 Rb at 3.62 Å"}, "shortest_distances_of_other_pairs_Å": {"Mn–Mn": 3.15}, "lowest_mixture_of_other_formulas": [{"formula": "CsMnCl3", "space_group": "R-3m", "share_of_atoms": 0.5, "formation_energy_eV_per_atom": -1.982, "structure_is_from": "the Materials Project"}, {"formula": "RbMnCl3", "space_group": "P6_3/mmc", "share_of_atoms": 0.5, "formation_energy_eV_per_atom": -1.933, "structure_is_from": "the Materials Project"}], "energy_above_that_mixture_meV_per_atom": 0}, "structure": {"cell": {"a": 14.351, "c": 11.976}, "sites": [["Cs", "2c", "1/3", "2/3", 0.25], ["Cs", "6g", 0.5, 0, 0], ["Rb", "2a", 0, 0, 0], ["Rb", "6h", 0.8342, 0.6684, 0.25], ["Mn", "4f", "1/3", "2/3", 0.618], ["Mn", "12k", 0.1657, 0.3314, 0.1183], ["Cl", "6h", 0.0851, 0.1702, 0.25], ["Cl", "6h", 0.5864, 0.1728, 0.25], ["Cl", "12i", 0.2465, 0, 0], ["Cl", "12j", 0.0839, 0.4102, 0.25], ["Cl", "12k", 0.249, 0.498, 0.5016]], "relaxed_in": "r²SCAN+U+rVV10 (U = 1.7 eV on Mn)", "before_relaxation": {"source": "a calculated one from the Materials Project", "space_group": "P6_3/mmc", "cell": {"a": 14.468, "c": 12.005}, "sites": [["Cs", "2c", "1/3", "2/3", 0.25], ["Cs", "6g", 0.5, 0, 0], ["Rb", "2a", 0, 0, 0], ["Rb", "6h", 0.8339, 0.6678, 0.25], ["Mn", "4f", "1/3", "2/3", 0.6175], ["Mn", "12k", 0.1658, 0.3316, 0.1176], ["Cl", "6h", 0.0865, 0.173, 0.25], ["Cl", "6h", 0.5876, 0.1752, 0.25], ["Cl", "12i", 0.247, 0, 0], ["Cl", "12j", 0.0856, 0.4095, 0.25], ["Cl", "12k", 0.2491, 0.4982, 0.5016]]}}, "notes_on_the_results": {"notes": ["Through its 6 Cl, each Mn shares a face with 1 Mn, and corners with 3 Mn (Mn–Cl–Mn 179°). That count leaves out Cs and Rb.", "The relaxed crystal is itself among the listed phases, one from the Materials Project, and the Materials Project or the COD lists a sample in its space group.", "Occupations of the d shells' natural orbitals, out of 1 for each spin, with U = 1.7 eV on Mn: Mn1, majority 1.00 × 3, 0.99 × 2 and minority 0.10 × 2, 0.03 × 3; Mn2, majority 1.00 × 3, 0.99 × 2 and minority 0.10 × 2, 0.03 × 3.", "The band gap is direct, at Γ."]}, "run_times": {"relaxation_and_ground_state": ["The learned potential PET-OMat, first guess at the structure, which DFT may not use (80 atoms): 10 s on 4 vCPUs (Intel Xeon).", "r²SCAN+U+rVV10 single point, 69 runs (spin-polarised): from 24 s (80 atoms, 2×2×2 k-mesh, light settings) to 3.6 min (80 atoms, 36 k-points) on 16 vCPUs, summing to 72 min.", "r²SCAN+U+rVV10 relaxation (80 atoms, 2×2×2 k-mesh, spin-polarised, 5 steps): 70 s on 16 vCPUs (Intel Xeon).", "r²SCAN+U+rVV10 single point with band energies, 2 runs (80 atoms, 36 k-points, spin-polarised): 5.0 min (bands at 18 k-points) and 5.4 min (bands at 3 k-points) on 16 vCPUs (Intel Xeon).", "Together these used 22 vCPU-hours."]}}